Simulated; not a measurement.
{"formula": "Ti3Ir", "space_group": "Pm-3n", "property": "sound speeds, the Debye temperature, and rough estimates of the thermal conductivity", "method": {"name": "Christoffel's equation for sound, starting from the crystal as relaxed in vdW-DF2", "program": "VASP 6.6.1", "in_general": "The elastic constants, from strained cells in the ground state's own method, give the speeds and the Debye temperature. Cahill's model gives the conductivity of a glass, and Slack's formula a rough one for the crystal, with no scattering calculated and the anharmonicity guessed from Poisson's ratio. In our test on 51 measured crystals, with r²SCAN's elastic constants, Slack's was typically off by a factor of 2.6, either way. The ground state's own program gives the stresses. Our own scripts fit the elastic constants to them, and apply the published formulas."}, "values": {"longitudinal_sound_speed_of_a_polycrystal_in_km/s": null, "shear_sound_speed_of_a_polycrystal_in_km/s": null, "Debye_mean_of_the_sound_speeds_in_km/s": null, "highest_sound_speed_in_any_direction_in_km/s": null, "lowest_sound_speed_in_any_direction_in_km/s": null, "acoustic_impedance_of_a_polycrystal_in_MRayl": null, "Debye_temperature_from_the_elastic_constants_in_K": null, "least_lattice_thermal_conductivity_at_300_K_by_Cahill's_model_in_W/(m_K)": null, "lattice_thermal_conductivity_at_300_K_by_Slack's_formula_in_W/(m_K)": null}, "structure": {"cell": {"a": 5.104}, "sites": [["Ti", "6c", 0.25, 0, 0.5], ["Ir", "2a", 0, 0, 0]], "relaxed_in": "vdW-DF2", "starting_structure": "a measured one from the Crystallography Open Database"}, "notes_on_the_results": {"notes": ["Sound, from the elastic constants by VASP's vdW-DF2: not settled. Two cells with opposite strains lie on average 1.45 meV per atom lower than they would if their stress were linear in the strain, so the stresses give no reliable elastic constants. That happens where a strain of that size tips the atoms towards another arrangement."]}, "run_times": {"this_calculation": ["The learned potential PET-OMat, finite-difference Hessian to precondition DFT's relaxation, 3 runs (8 atoms): 1 to 41 s each on 4 vCPUs, summing to 81 s.", "VASP, vdW-DF2 relaxation in a fixed cell for the elastic constants, 3 runs (8 atoms, 13×13×13 k-mesh): from 2.4 min (1 step) to 31 min (6 steps) on 16 vCPUs (AMD EPYC), summing to 57 min.", "VASP, vdW-DF2 single point for the elastic constants (8 atoms, 13×13×13 k-mesh): 2.3 min on 16 vCPUs (Intel Xeon).", "Together these used 16 vCPU-hours."]}}